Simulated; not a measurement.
{"formula": "CaSc2S3", "space_group": "P-3m1", "property": "surface energy and work function", "of": {"face": "(0 0 0 1)", "termination": "half a plane of Ca, with S at 1.71 Å beneath it as cut"}, "method": {"name": "r²SCAN on a slab", "program": "dft", "known_error": "In our r²SCAN tests, work functions were 0.2 eV too low on average and up to 0.7 (37 faces of 16 crystals), and five elements' mean surface energies within 21% of measurement; compounds' are untested."}, "notes": ["The surface stress is rough: in our test on one face of a metal, it went from 0.8 to 1.9 N/m with the mesh and the thickness.", "The cut leaves half of one plane on each side, and a face that ends in a whole plane can have very different values.", "The cut breaks 24.2 Ca–S (2.78 Å) bonds per nm², for the two new faces together.", "The slab is bare and stoichiometric. A learned potential (PET-OMat) chose its cut and starting positions, from which r²SCAN relaxed it. A reconstruction may have been missed, and no other thickness was tried."], "structure": {"cell": {"a": 3.786, "c": 9.287}, "sites": [["Ca", "1a", 0, 0, 0], ["Sc", "2d", "1/3", "2/3", 0.3515], ["S", "1b", 0, 0, 0.5], ["S", "2d", "1/3", "2/3", 0.8157]], "relaxed_in": "r²SCAN", "starting_structure": "a calculated one from the Open Quantum Materials Database", "slab": {"atoms": 24, "thickness_A": 18.6, "surface_cell": {"a": 3.79, "b": 6.56, "gamma": 90.0}}}, "values": {"surface_energy_J_per_m2": 1.21, "work_function_eV": 3.06, "tensile_surface_stress_averaged_over_directions_N_per_m": 1.3, "outer_atoms_move_out_from_slab_middle_A": {"Ca": -0.17}}, "ground_state": {"method": "r²SCAN", "program": "dft", "energy_above_hull_meV_per_atom": 26, "magnetic_order": "none"}, "run_times": {"this_property": ["The learned potential PET-OMat, first guess at the structure, which DFT may not use (6 atoms): 8 s on 4 vCPUs (Intel Xeon).", "The learned potential PET-OMat, screening and relaxations of candidate slabs, 3 runs (at most 112 atoms): from 28 s (1 face) to 2.4 min (14 faces) on 16 vCPUs (AMD EPYC), summing to 3.8 min.", "r²SCAN relaxation in a fixed cell, 4 runs (cell with vacuum): from 26 s (24 atoms, 60 k-points, 4 steps) to 2.2 min (60 atoms, 20 k-points, 6 steps) on 16 vCPUs, summing to 4.3 min.", "r²SCAN single point, 6 runs: from 13 s (12 atoms, 945 k-points) to 97 s (60 atoms, 48 k-points, cell with vacuum) on 16 vCPUs, summing to 5.0 min.", "r²SCAN single point, 2 runs (6 atoms): 98 s (1,875 k-points) and 1.7 min (1,890 k-points) on 4 vCPUs (Intel Xeon).", "Together these used 3.7 vCPU-hours.", "These runs were for 4 cuts of its faces together."]}}